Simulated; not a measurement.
{"step": "CH3CH2CH2CH* → CH3CH2CH2C* + H*", "face": "C54-TiSi₂(131)", "about": "Part of a network of reactions for the thermal atomic layer deposition of TiSi2 on itself. The slab was cut from the crystal at rev-vdW-DF2's lattice (a = 4.805, b = 8.267, c = 8.541 Å), and is 7.5 Å thick, with its lowest 50% of atoms held and Si and Ti outermost. In rev-vdW-DF2 its surface energy is 10% above that of the lowest face that was tried, (111), at chemical potentials midway between those of the film's equilibria with its two neighbouring solids. In rev-vdW-DF2's tests of this slab with Cl, CO and an adatom, a finer k-mesh than the energies' moved an energy of adsorption by up to 0.01 eV (0.8%), a wider cell (where the site was the same) by 0.008 eV (0.5%), and more held layers by 0.01 eV (0.7%), where the percentages are of those energies' mean size. By rev-vdW-DF2's static energies this ending would take up more Si even at the film's Si-poor limit, so a lone fragment here binds to a face that would probably be partly covered. The film is taken to be this form of the crystal, though it may grow in another, or be amorphous.", "method": "Plane-wave PAW DFT in our DFT code. rev-vdW-DF2 made the structures and vibrations, from starts that learned potentials proposed, and r²SCAN+rVV10, optB88-vdW and RPBE are single points on those structures. optB88-vdW is close kin to rev-vdW-DF2, so their agreement shows little, and RPBE has no dispersion, so it binds large fragments too weakly. A star marks what is adsorbed. Each fragment is alone in its cell on a clean face, where a film that grows is crowded and rough. Energies are electronic, with no zero-point energy unless they say so. The slab is Ti24Si48, with its lowest 36 atoms held, in a cell of 1.11 nm² by 25 Å, with a dipole correction. Its k-mesh is 2×2 shifted for structures and 3×3 shifted for energies, which are extrapolated from a Gaussian smearing of 0.2 eV. Each energy had a search for lower electronic states. rev-vdW-DF2's also tested for a magnet, and the other methods have spin only where it found one. Wavenumbers are with the slab held still, so by the reduced mass the stretch of a bond to one of its atoms is too low, by up to about half where that atom is much the lighter. Reactants and products are each at their lowest found, and apart, from runs that aren't among those timed here. Atoms count as bonded within 1.22 times the sum of their covalent radii plus 0.1 Å, and hollows of different stacking aren't told apart.", "search": "The learned potential PET-MAD began 18 scans and 40 guesses with the bonds half made, and refined the lowest, which it also tried at 24 other places. Another learned potential climbed from 32 copies of the lowest tops. DFT tried 4 of the lowest paths, and a lower one may exist. Moves between sites and conformers are taken to be faster than the step. One calculator jumped between all these structures, which is the likely cause of any warning on its trajectory's energy.", "known_errors": ["Against 15 barriers of small molecules on Ru, Rh, Ir and NiAl, derived from measurements (three are those of functionals that match molecular beams, one of them RPBE), the mean absolute error was 0.41 eV (46% of the mean size) in rev-vdW-DF2, 0.50 (55%) in r²SCAN+rVV10, 0.35 (39%) in optB88-vdW and 0.16 (18%) in RPBE. On average rev-vdW-DF2 put the 7 from the gas 0.56 eV (77%) too low, the 5 splittings on the surface 0.29 eV (31%) too low and the 3 recombinations 0.28 eV (22%) too high. In rev-vdW-DF2, 29 differences between them of over 0.2 eV (0.87 on average) were 58% off, and 86% had the right sign. So rev-vdW-DF2 missed our pass mark (0.2 eV and 25%, with differences under 50% off and 85% right in sign). RPBE met it. Trends between faces are barely tested. No measured case had a halogen, a precursor or a large ligand, or was on Mo or a silicide.", "A random 162 steps were searched again on PET-MAD alone, about three times as hard and from another seed. In rev-vdW-DF2 its top was over 0.1 eV lower (about 14% of a typical barrier) in 24, and that much higher in 11. Only 10 of the lower ones were converged saddles that lead to the products, and those were at most 0.5 eV lower.", "As a test of the program alone, VASP made r²SCAN+rVV10 single points on the same structures for 1099 steps of smaller fragments without spin. Its barriers differed from our DFT code's by a mean 0.004 eV (0.6% of their mean size), and by at most 0.03."], "outcome": "The top is a saddle that was converged on DFT's forces, with a negative curvature along its mode. DFT relaxations from its two sides gave the structures before and after it. Those could stop at 0.05 eV/Å, so either may be a shelf and no true minimum.", "top_above_the_reactants_eV": {"rev-vdW-DF2": 0.79, "r²SCAN+rVV10": 0.88, "optB88-vdW": 0.83, "RPBE": 0.84, "range": "0.09 eV, 11% of their mean size (0.09 eV without RPBE)"}, "reaction_energy_eV": {"rev-vdW-DF2": 0.19, "r²SCAN+rVV10": 0.15, "optB88-vdW": 0.15, "RPBE": 0.42, "range": "0.27 eV, 119% of their mean size (0.04 eV without RPBE)", "signs": "agree"}, "rates": {"about": "By transition-state theory, at kT/h over the highest in free energy of the top and the two sides, with no tunnelling, diffusion or count of equivalent paths. Where two fragments meet, a constant is per site, and is to be multiplied by both coverages. The adsorbate's atoms vibrate harmonically on a rigid slab, with imaginary modes and those under 50 cm⁻¹ raised to that, which understates the entropy of what is loosely bound.", "°C": [200, 300, 400], "forward": {"rev-vdW-DF2_zero_point_change_to_the_top_eV": -0.14, "rev-vdW-DF2_prefactor_over_the_top_at_300_°C_per_s": "8.8e+12", "log10_rate_constant_per_s": {"rev-vdW-DF2": [5.9, 7.2, 8.1], "r²SCAN+rVV10": [5.0, 6.5, 7.5], "optB88-vdW": [5.5, 6.9, 7.8], "RPBE": [5.5, 6.8, 7.8], "range": [0.9, 0.7, 0.6], "range_without_RPBE": [0.9, 0.7, 0.6]}}, "backward": {"rev-vdW-DF2_zero_point_change_to_the_top_eV": -0.05, "rev-vdW-DF2_prefactor_over_the_top_at_300_°C_per_s": "3.6e+13", "log10_rate_constant_per_s": {"rev-vdW-DF2": [7.6, 8.7, 9.5], "r²SCAN+rVV10": [6.3, 7.6, 8.6], "optB88-vdW": [6.8, 8.0, 8.9], "RPBE": [9.6, 10.3, 10.9], "range": [3.3, 2.7, 2.3], "range_without_RPBE": [1.3, 1.1, 0.9]}}}, "in_rev-vdW-DF2": {"apart": {"CH3CH2CH2CH*": "C to 1 Si and 2 Ti; H to 1 Ti (×2); C to 1 Ti", "CH3CH2CH2C*": "C to 2 Si and 2 Ti; C to 1 Ti; H to 1 Ti", "H*": "H to 2 Ti"}, "along_the_path": {"before": {"eV_against_the_top_on_the_structures_mesh": -0.8, "parting_C1–H2_Å": 1.12, "bonded": "C to 1 Si and 2 Ti; H to 1 Ti (×2); C to 1 Ti"}, "top": {"eV_against_the_top_on_the_structures_mesh": 0.0, "parting_C1–H2_Å": 1.64, "bonded": "C to 1 Si and 2 Ti; H to 1 Ti (×2); C to 1 Ti"}, "after": {"eV_against_the_top_on_the_structures_mesh": -0.43, "parting_C1–H2_Å": 2.57, "bonded": "C to 1 Si and 2 Ti; H to 1 Si and 1 Ti; C to 1 Ti; H to 1 Ti"}}, "at_the_top": {"bonds_to_the_slab_Å": {"C1–Si(s)": [1.89], "C1–Ti(s)": [2.06, 2.18], "H2–Ti(s)": [1.78], "C3–Ti(s)": [2.53], "H4–Ti(s)": [2.06]}, "own_bonds_Å": {"C1–C3": 1.49, "C3–H4": 1.16, "C3–C6": 1.54, "C6–C9": 1.53}, "bader_charge_e": -1.45, "bader_charges_e": {"C1": -1.27, "C3": 0.01, "C6": 0.06, "C9": 0.03}, "work_function_eV": {"clean": 4.38, "with_it": 4.02}, "d_band_centre_of_the_bonded_atoms_when_clean_eV": 1.09, "largest_move_of_a_slab_atom_Å": 0.18, "wavenumbers_cm-1": "1065i 56 63 119 167 203 264 380 390 471 557 651 765 821 868 993 1058 1079 1107 1214 1256 1293 1317 1363 1428 1442 1449 1471 1628 2342 2889 2924 2936 2960 3000 3013", "structure_Å": "C1 0.00 0.00 0.98; H2 -0.83 -1.41 1.03; C3 -0.49 0.65 2.23; H4 -1.09 1.63 2.02; H5 -1.26 0.02 2.72; C6 0.58 1.07 3.25; H7 0.10 1.63 4.07; H8 1.29 1.75 2.76; C9 1.33 -0.14 3.81; H10 1.85 -0.68 3.01; H11 2.07 0.17 4.56; H12 0.63 -0.85 4.29; Ti(s) -0.14 -1.31 -0.61; Ti(s) -1.09 1.59 -0.04; Si(s) 1.51 0.56 0.00"}}, "run_times": ["a search for a fragment's poses with the learned potential PET-MAD (84 atoms): 1,020 s on 16 vCPUs (Intel Xeon).", "a search for a step's saddles with the learned potential PET-MAD (84 atoms): 875 s on 16 vCPUs (Intel Xeon).", "rev-vdW-DF2 search for a saddle and its ends in our DFT code, with the learned potential PET-MAD choosing the steps, 2 runs (84 atoms): 518 to 572 s each on 16 vCPUs (AMD EPYC).", "rev-vdW-DF2 relaxation of a slab in our DFT code (72 atoms): 31 s on 16 vCPUs (AMD EPYC).", "rev-vdW-DF2 single point on a slab in our DFT code, with a search for lower electronic states, 3 runs (72 to 84 atoms): 14 to 429 s each on 16 vCPUs (AMD EPYC, Intel Xeon).", "r²SCAN+rVV10 single point on a slab in our DFT code, with a search for lower electronic states, 2 runs (72 to 84 atoms): 104 to 329 s each on 16 vCPUs (AMD EPYC, Intel Xeon).", "optB88-vdW single point on a slab in our DFT code, with a search for lower electronic states, 2 runs (72 to 84 atoms): 31 to 37 s each on 16 vCPUs (AMD EPYC).", "RPBE single point on a slab in our DFT code, with a search for lower electronic states, 2 runs (72 to 84 atoms): 33 to 40 s each on 16 vCPUs (AMD EPYC, Intel Xeon).", "searches for saddles and their ends with a learned potential, and not DFT (84 atoms): 25 s on one shared H100.", "rev-vdW-DF2 force constants of an adsorbate by finite differences in our DFT code, 2 runs (84 atoms): 372 to 1,347 s each on 16 vCPUs (AMD EPYC, Intel Xeon)."]}